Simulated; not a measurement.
{"formula": "PoSeS", "space_group": "P2_1/m", "property": "refractive index and optical absorption", "method": {"name": "r²SCAN+rVV10 by independent particles, moved to HSE06's gap, without excitons, local fields, phonons or spin–orbit coupling", "program": "dft", "known_error": "In our test on PbTe, whose gap spin–orbit coupling nearly closes, this method falsely made it a solar cell of 28% efficiency."}, "notes": ["Local fields would lower the index and the absorption most for light polarised perpendicular to its layers. In our tests on four layered semiconductors, that index less the one within the layers was 0.2 to 0.6 too high, so a large birefringence may be half the real one, and a small one many times too small or of the wrong sign. If p, d or f levels of Po form a band edge, spin–orbit coupling mixes them, which can brighten a weak or forbidden transition, though not one that parity forbids, and can shrink the spread between polarisations.", "The onsets share the error of HSE06's gap. We have no test against measurement on compounds of Po or At, and in our tests on 56 of Tl, Pb or Bi, HSE06 without spin–orbit coupling missed the measured gap by 0.5 eV on average, and was usually too wide.", "Coordinates of k are in the reciprocal axes of the conventional cell.", "The remaining notes are on the crystal's structure and ground state.", "Nearly all the compounds of Po from which the hull is built are copies of like elements' compounds, so a missing competing phase is likelier than usual.", "The ground state's two gaps alone don't show whether spin–orbit coupling has inverted the bands.", "Without spin–orbit coupling, the gap in r²SCAN+rVV10 of a compound of Pb, Bi or Po can be far wider than the real one, as it is in PbTe and Bi₂Te₃.", "With spin–orbit coupling a gap in r²SCAN+rVV10 is usually too narrow, unless the bands are inverted, so it needn't be nearer the real one than the gap without."], "caution": "Some of these results are doubtful; see the notes after them.", "structure": {"cell": {"a": 6.065, "b": 3.987, "c": 6.907, "beta": 89.75}, "sites": [["Po", "2e", -0.0002, 0.25, 0.2445], ["Se", "2e", 0.7206, 0.25, 0.5892], ["S", "2e", 0.2566, 0.25, 0.9205]], "relaxed_in": "r²SCAN+rVV10", "starting_structure": "a guess, made by putting other elements into another crystal's structure, with its cell estimated from like compounds, by learned potentials and a fit to DFT's volumes"}, "values": {"refractive_index_at_long_wavelengths": 4.0, "electronic_permittivity": 16.0, "refractive_index_at_589_nm": 5.49, "refractive_index_at_589_nm_by_polarisation": {"along a": 4.55, "along c": 5.84, "along b": 5.98}, "birefringence_at_long_wavelengths": 0.451, "birefringence_at_589_nm": 1.425, "abbe_number": null, "onset_of_direct_absorption_at_1_per_μm_eV": 1.43, "onset_above_band_gap_eV": 0.48, "onset_of_direct_absorption_at_10_per_μm_eV": 1.89, "direct_absorption_at_589_nm_per_μm": 17, "efficiency_of_an_ideal_solar_cell_0.5_μm_thick_by_direct_absorption_percent": 20.8}, "ground_state": {"method": "r²SCAN+rVV10", "program": "dft", "energy_above_hull_meV_per_atom": 0, "magnetic_order": "none"}, "notes_on_the_results": {"notes": ["Spin–orbit coupling takes much of HSE06's gap, so this spectrum, which lacks it, may be far from the real one.", "Every transition is moved up by 0.28 eV, which makes the least direct gap 1.07 eV, as in HSE06. The band gap in HSE06 is 0.95 eV, and without phonons nothing is absorbed between the two.", "The transition across r²SCAN+rVV10's least direct gap, at the zone-boundary point k = (0.5, 0, 0), is weak: its Kane energy 2|p|²/m is 0.68 eV, as a mean over polarisations. The first transition at that point whose mean Kane energy is 1 eV or more lies 0.74 eV higher.", "Direct absorption that is under 1 per μm, but can still matter in a thick piece, begins at the least direct gap of 1.07 eV.", "Some polarisation reaches 1 per μm at 1.22 eV, and at 1.50 eV all of them do, a spread of 0.28 eV. The first polarisation lies at 5° from a and the last at 12° from c, 83° apart.", "Up to 8 eV, the mean ε₂, smoothed by 0.1 eV, has a peak of 31 at 3.3 eV.", "Light of 589 nm lies above the direct gap, so the index there is the real part of a complex one, which we haven't tested and which can change fast with the wavelength. The mean index rises by 0.2362 from 656 to 486 nm, for an Abbe number of 19.1, which doesn't count, since the crystal absorbs at or near those wavelengths.", "Sunlight (AM1.5G) offers 51.1 mA/cm² above the band gap of 0.95 eV, of which a film 500 nm thick on a mirror, with no reflection at its front, absorbs 34.7 by direct transitions. With only the radiative loss of a perfect absorber with that gap, a film's efficiency would be 20.8%.", "Spin–orbit coupling, which is left out, narrows the least direct gap by 0.70 eV, and may move the onsets by as much. A solar cell's efficiency could be far from this one.", "Spin–orbit coupling may invert these bands, which would make this spectrum's edge false."]}, "run_times": {"this_property": ["HSE06 single point with band energies (6 atoms, 96 k-points, bands at 6 k-points): 13 s on 16 vCPUs (AMD EPYC).", "r²SCAN+rVV10 single point with independent-particle optics, 2 runs (6 atoms, 200 k-points): 41 s (1 k-point for the optics, 10 empty bands) and 11 min (31 empty bands, k·p interpolation between the k-points) on 4 vCPUs (Intel Xeon).", "Together these used 49 vCPU-minutes."]}}